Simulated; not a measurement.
{"material": "W(110) on Mo-ended Mo₃Si(110) (A15 structure)", "family": "metal films on silicides and a germanide", "design": {"metal": "W(110)", "substrate": "Mo3Si(110):Mo"}, "interface": "W(110) on Mo-ended Mo₃Si(110) (A15 structure)", "metal_structure": "bcc", "model": "A clean film on a clean face, at 0 K. It is strained to a common cell with at least six of its atoms to a layer, and never to a smaller one or a multiple of that, even where the two lattices match, so it usually meets the face at many different sites. The work of adhesion is the work to part them, or twice the metal's surface energy if that is less. The contact angle follows from it by the Young–Dupré equation.", "method": "r²SCAN+rVV10 with PAW at 450 eV, in the DFT code. The learned potential PET-MAD searched for the face's reconstruction and the film's placing, and DFT relaxed the lowest that it found, with the ceramic's lower half held and the film's outer layers rigid. There is no dipole correction. Each material's crystal and surface energy, and an insulator's band edges, were calculated once beforehand, and aren't among this design's timed runs.", "check_against_measurements": {"summary": "No measurement of wetting was found for these crystals, so the values are unchecked. On insulating oxides and halides, the same method's changes were 0.73 J/m² off, against 0.84 for predicting none.", "properties": {}}, "known_limit": "The work to part is the strained film's, while the metal's surface energy is the unstrained one. The contact angle, the cap on the work of adhesion and any interface energy therefore mix the two, and may be biased where the strain changes the film's area by over 5%, as it does in this cell. The size of that bias wasn't calculated.", "warnings": ["This face's ending names its highest atoms, or an ionic crystal's highest cation, which needn't make up its whole outer plane."], "work_of_adhesion_J_per_m2": 5.17, "work_to_part_J_per_m2": 5.17, "work_to_part_before_sides_relax_J_per_m2": 5.83, "work_to_part_by_PET_MAD_J_per_m2": 4.71, "given_back_as_sides_relax_J_per_m2": {"film": 0.41, "ceramic": 0.25}, "contact_angle_degrees": 71, "metal_surface_energy_J_per_m2": 3.91, "ceramic_surface_energy_mean_of_both_faces_J_per_m2": 3.19, "first_layer_above_highest_ceramic_atom_angstrom": 1.92, "first_layer_to_nearest_ceramic_atom": {"W–Mo": {"least_angstrom": 2.45, "mean_angstrom": 2.62, "film_atoms": 9, "film_atoms_near_the_least": 7, "near_means_within_angstrom": 0.35}, "W–Si": {"least_angstrom": 4.54, "mean_angstrom": 4.78, "film_atoms": 9, "film_atoms_near_the_least": 6, "near_means_within_angstrom": 0.35}}, "in_the_top_angstrom_of_a_cell_of_the_bare_face": "4 Mo", "area_angstrom2": 67.2, "film_principal_strains": [0.0279, 0.0279], "angle_as_laid_between_film_shortest_in_plane_bond_and_face_shortest_repeat_degrees": 15.8, "k_mesh": [3, 3, 1], "crystals": ["Mo₃Si is indexed in Pm-3n, with a = 4.874 Å, as DFT relaxed it. It started from the Crystallography Open Database's entry 1539541, which PET-MAD relaxed first."], "structure_relaxed_by_PET_MAD": {"cell_angstrom": [[6.893, -4.874, 0.0], [6.893, 4.874, 0.0], [0.0, 0.0, 28.799]], "elements": ["Mo", "Mo", "Mo", "Mo", "Mo", "Mo", "Mo", "Mo", "Mo", "Mo", "Mo", "Mo", "Si", "Si", "Si", "Si", "Mo", "Mo", "Mo", "Mo", "Mo", "Mo", "Mo", "Mo", "Mo", "Mo", "Mo", "Mo", "Si", "Si", "Si", "Si", "Mo", "Mo", "Mo", "Mo", "Mo", "Mo", "Mo", "Mo", "Mo", "Mo", "Mo", "Mo", "Si", "Si", "Si", "Si", "W", "W", "W", "W", "W", "W", "W", "W", "W", "W", "W", "W", "W", "W", "W", "W", "W", "W", "W", "W", "W", "W", "W", "W", "W", "W", "W", "W", "W", "W", "W", "W", "W", "W", "W", "W"], "positions_angstrom": [[4.135, 2.263, 14.63], [4.246, -2.277, 14.748], [12.901, -0.088, 14.722], [6.303, -0.048, 14.686], [8.667, -1.224, 13.834], [8.572, 3.663, 14.035], [1.645, 1.216, 13.954], [8.668, 1.236, 13.958], [6.046, 2.425, 13.086], [6.025, -2.439, 13.065], [11.192, 0.007, 13.041], [4.316, -0.006, 13.099], [13.787, -0.005, 12.181], [6.915, -0.002, 12.156], [3.431, 2.432, 12.116], [3.437, -2.427, 12.19], [7.748, -2.444, 11.325], [7.766, 2.442, 11.351], [9.482, 0.016, 11.308], [2.572, -0.012, 11.353], [5.179, 3.655, 10.475], [5.165, -1.221, 10.477], [5.175, 1.214, 10.479], [5.172, -3.655, 10.477], [9.478, -2.437, 9.588], [9.478, 2.437, 9.588], [7.755, -0.0, 9.588], [0.862, 0.0, 9.588], [10.339, 0.0, 8.712], [3.446, 0.0, 8.712], [6.894, -2.437, 8.712], [6.894, 2.437, 8.712], [4.4, 2.437, 7.866], [4.4, -2.437, 7.866], [12.832, 0.0, 7.866], [5.939, 0.0, 7.866], [8.616, -1.219, 7.016], [1.723, -1.219, 7.016], [1.724, 1.218, 7.016], [8.616, 1.218, 7.016], [6.116, 2.436, 6.063], [6.116, -2.438, 6.063], [11.116, -0.0, 6.063], [4.223, 0.0, 6.063], [13.702, -0.001, 5.5], [6.809, -0.001, 5.5], [3.53, 2.437, 5.5], [3.53, -2.437, 5.5], [11.112, -1.343, 16.755], [8.652, 0.16, 16.577], [8.02, -2.513, 16.505], [6.486, 1.921, 16.498], [5.622, -1.023, 16.849], [11.849, 1.214, 16.848], [3.414, 0.607, 16.51], [9.485, 2.792, 16.677], [14.287, -0.322, 16.717], [12.62, -0.934, 18.901], [10.258, 0.704, 18.901], [9.53, -2.023, 18.823], [7.985, 2.322, 18.858], [7.241, -0.366, 18.856], [6.516, -3.105, 18.908], [4.936, 1.256, 18.815], [4.145, -1.475, 18.932], [1.915, 0.168, 18.87], [11.066, -1.466, 21.064], [8.768, 0.158, 21.064], [8.002, -2.549, 21.064], [6.471, 1.783, 21.064], [5.705, -0.925, 21.064], [11.832, 1.242, 21.064], [3.407, 0.7, 21.064], [9.534, 2.866, 21.064], [14.13, -0.383, 21.064], [12.598, -0.925, 23.299], [10.3, 0.7, 23.299], [9.534, -2.008, 23.299], [8.003, 2.325, 23.299], [7.237, -0.383, 23.299], [6.471, -3.091, 23.299], [4.939, 1.242, 23.299], [4.173, -1.466, 23.299], [1.876, 0.158, 23.299]]}, "structure_relaxed_by_DFT": {"cell_angstrom": [[6.893, -4.874, 0.0], [6.893, 4.874, 0.0], [0.0, 0.0, 28.799]], "elements": ["Mo", "Mo", "Mo", "Mo", "Mo", "Mo", "Mo", "Mo", "Mo", "Mo", "Mo", "Mo", "Si", "Si", "Si", "Si", "Mo", "Mo", "Mo", "Mo", "Mo", "Mo", "Mo", "Mo", "Mo", "Mo", "Mo", "Mo", "Si", "Si", "Si", "Si", "Mo", "Mo", "Mo", "Mo", "Mo", "Mo", "Mo", "Mo", "Mo", "Mo", "Mo", "Mo", "Si", "Si", "Si", "Si", "W", "W", "W", "W", "W", "W", "W", "W", "W", "W", "W", "W", "W", "W", "W", "W", "W", "W", "W", "W", "W", "W", "W", "W", "W", "W", "W", "W", "W", "W", "W", "W", "W", "W", "W", "W"], "positions_angstrom": [[4.142, 2.286, 14.584], [4.29, -2.26, 14.704], [12.888, -0.071, 14.681], [6.24, -0.078, 14.635], [8.67, -1.206, 13.848], [8.583, 3.666, 13.981], [1.684, 1.202, 13.892], [8.649, 1.251, 13.945], [6.053, 2.425, 13.064], [6.04, -2.448, 13.041], [11.184, 0.014, 13.038], [4.318, -0.016, 13.051], [13.798, -0.01, 12.168], [6.919, -0.003, 12.149], [3.43, 2.438, 12.104], [3.428, -2.426, 12.179], [7.75, -2.449, 11.3], [7.758, 2.441, 11.325], [9.479, 0.014, 11.294], [2.584, -0.007, 11.318], [5.176, 3.654, 10.454], [5.168, -1.22, 10.452], [5.174, 1.215, 10.462], [5.168, -3.656, 10.464], [9.478, -2.437, 9.588], [9.478, 2.437, 9.588], [7.755, 0.0, 9.588], [0.862, 0.0, 9.588], [10.339, 0.0, 8.712], [3.446, 0.0, 8.712], [6.894, -2.437, 8.712], [6.894, 2.437, 8.712], [4.4, 2.437, 7.866], [4.4, -2.437, 7.866], [12.832, 0.0, 7.866], [5.939, 0.0, 7.866], [8.616, -1.219, 7.016], [1.723, -1.219, 7.016], [1.724, 1.218, 7.016], [8.616, 1.218, 7.016], [6.116, 2.436, 6.063], [6.116, -2.438, 6.063], [11.116, 0.0, 6.063], [4.223, 0.0, 6.063], [13.702, -0.001, 5.5], [6.809, -0.001, 5.5], [3.53, 2.437, 5.5], [3.53, -2.437, 5.5], [11.097, -1.351, 16.709], [8.64, 0.155, 16.542], [8.008, -2.515, 16.447], [6.487, 1.925, 16.481], [5.627, -1.011, 16.831], [11.833, 1.218, 16.794], [3.422, 0.582, 16.47], [9.492, 2.778, 16.627], [14.284, -0.328, 16.673], [12.616, -0.929, 18.834], [10.253, 0.691, 18.839], [9.52, -2.025, 18.764], [7.979, 2.319, 18.792], [7.248, -0.363, 18.804], [6.513, -3.099, 18.84], [4.929, 1.261, 18.751], [4.13, -1.478, 18.869], [1.912, 0.171, 18.798], [11.066, -1.466, 20.994], [8.768, 0.158, 20.994], [8.002, -2.549, 20.994], [6.47, 1.783, 20.994], [5.705, -0.925, 20.994], [11.832, 1.242, 20.994], [3.407, 0.7, 20.994], [9.534, 2.866, 20.994], [14.129, -0.383, 20.994], [12.598, -0.925, 23.23], [10.3, 0.7, 23.23], [9.534, -2.008, 23.23], [8.002, 2.325, 23.23], [7.236, -0.383, 23.23], [6.47, -3.091, 23.23], [4.939, 1.242, 23.23], [4.173, -1.466, 23.23], [1.875, 0.158, 23.23]]}, "run_times": ["search of a film's placings with PET-MAD (84 atoms): 86 s on 16 vCPUs (AMD EPYC).", "r²SCAN+rVV10 relaxation of a slab, 5 runs (36 to 84 atoms): 24 to 193 s each on 16 vCPUs (AMD EPYC)."]}